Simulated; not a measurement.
{"formula": "Cs3Tb3NpS8", "space_group": "R-3m", "property": "refractive index and optical absorption", "method": {"name": "r²SCAN+rVV10 by independent particles, moved to HSE06's gap, without excitons, local fields, phonons or spin–orbit coupling", "program": "our DFT code", "known_error": "We have no test on magnets or with 4f electrons held in the core, and in our tests on 54 other crystals with direct gaps over 1.2 eV, it missed the refractive index measured below the gap by 3% on average."}, "notes": ["Spin–orbit coupling, which is left out, splits a partly filled f shell, and may change the gap and this spectrum markedly.", "The onsets share the error of HSE06's gap. We have no test on such magnets, and in our tests on four magnetic dioxides of actinides HSE06 missed the measured gap by 0.3 eV on average.", "The remaining notes are on the crystal's structure and ground state.", "Tb is calculated as trivalent, with its 4f electrons held in the core, so their moment and levels are left out. Its PAW file is pslibrary's, regenerated with an added f projector that was set by agreement with VASP.", "A partly filled 5f shell has several states in r²SCAN, and a calculation can end in one that is up to 0.1 eV per atom above the lowest, with another gap and another ranking of the magnetic orders.", "The ground state's moments on neptunium are the spins alone, without the orbital moments that spin–orbit coupling brings. The real moments on neptunium, and their order, may be quite different, or they may vanish.", "r²SCAN puts the filled 5f levels of neptunium too high and the empty ones too low, so the real gap may be much wider than r²SCAN's.", "The ground state's values with spin–orbit coupling are our DFT code's without it, plus the changes that VASP finds in r²SCAN, since our DFT code can't add it with our PAW files that hold 4f electrons in the core.", "r²SCAN+rVV10 can choose the wrong magnetic order, or give one to a crystal that really has none."], "caution": "Some of these results are doubtful; see the notes after them.", "structure": {"cell": {"a": 8.056, "c": 24.466}, "sites": [["Cs", "9d", 0.5, 0, 0.5], ["Tb", "9e", 0.5, 0, 0], ["Np", "3a", 0, 0, 0], ["S", "6c", 0, 0, 0.2729], ["S", "18h", 0.1637, 0.8363, 0.0601]], "relaxed_in": "r²SCAN+rVV10", "starting_structure": "a calculated one from the Alexandria database"}, "values": {"refractive_index_at_long_wavelengths": 2.06, "electronic_permittivity": 4.23, "refractive_index_at_589_nm": 2.12, "refractive_index_at_589_nm_by_polarisation": {"across c": 2.16, "along c": 2.05}, "birefringence_at_long_wavelengths": 0.098, "birefringence_at_589_nm": 0.118, "abbe_number": 21, "onset_of_direct_absorption_at_1_per_μm_eV": 3.3, "onset_above_band_gap_eV": 0.39, "onset_of_direct_absorption_at_10_per_μm_eV": 4.22, "direct_absorption_at_589_nm_per_μm": 0, "efficiency_of_an_ideal_solar_cell_0.5_μm_thick_by_direct_absorption_percent": 1.3}, "ground_state": {"method": "r²SCAN+rVV10", "program": "our DFT code", "energy_above_hull_meV_per_atom": 11, "magnetic_order_without_4f_moments": "antiferromagnetic"}, "notes_on_the_results": {"notes": ["Every transition is moved up by 1.80 eV, which makes the least direct gap 2.92 eV, as in HSE06. That is also its band gap, to within 0.02 eV.", "The transition across r²SCAN+rVV10's least direct gap is forbidden or nearly so: its Kane energy 2|p|²/m is under 0.01 eV. The first transition at that point whose mean Kane energy is 1 eV or more lies 2.83 eV higher.", "Direct absorption that is under 1 per μm, but can still matter in a thick piece, begins at the least direct gap of 2.92 eV.", "Some polarisation reaches 1 per μm at 3.26 eV, but from 3.48 to 3.64 eV none does, and only at 3.84 eV do they all. By axis, it is first reached at 3.29 eV across c and 3.65 eV along c. In between, the strongest absorption falls back to 0.01 per μm, at 3.56 eV.", "Up to 10 eV, the mean ε₂, smoothed by 0.1 eV, has peaks of 4.7 at 6.1 eV and 7.1 at 8.9 eV.", "Sunlight (AM1.5G) offers 2.4 mA/cm² above the band gap of 2.91 eV, of which a film 500 nm thick on a mirror, with no reflection at its front, absorbs 0.6. With only the radiative loss of a perfect absorber with that gap, a film's efficiency would be 1.3%. That is as uncertain as the absorption near the edge.", "The shift exceeds the gap that it corrects, so the strength of the absorption near the edge is uncertain. Where that absorption is strong, the index is uncertain too, even at long wavelengths. In a magnet one shift for all transitions is crude, and those within an ion's own shell, which colour many such crystals, are missing. With Np, spin–orbit coupling could lower the edge by anything from almost nothing to about 1.2 eV, and no value from this spectrum is corrected for that. If p, d or f levels of Np form a band edge, spin–orbit coupling mixes them, which can brighten a weak or forbidden transition, though not one that parity forbids, and can shrink the spread between polarisations. The 4f electrons of Tb are held in the core, so every transition from or to them is missing, and the real crystal can absorb light below these onsets. r²SCAN+rVV10 misplaces the f levels of Np, so the transitions from or to them are unreliable.", "The order of its spins splits polarisations that the given structure makes alike, so the spread of the onsets is unsure, and the birefringence may owe something to that order.", "A weaker band lies below the main absorption, and the onset at 1 per μm may be either's.", "The remaining notes are on the crystal's structure and ground state.", "The spins lie 8.1 Å or more apart and hardly couple, so they would be paramagnetic at all but the lowest temperatures.", "The ground state's band edges weren't searched for again with spin–orbit coupling, so its gap with that may be too wide."]}, "run_times": {"this_property": ["Our DFT code, HSE06 single point with band energies, 2 runs (30 atoms, 9 k-points, bands at 6 k-points, spin-polarised): 19 min each on 32 vCPUs (Intel Xeon).", "Our DFT code, PBEsol+U single point, 2 runs (30 atoms, 4 k-points, spin-polarised): 32 to 71 s each on 4 vCPUs (Intel Xeon).", "Our DFT code, PBEsol+U search for the lowest filling of the orbitals (30 atoms, 4 k-points, spin-polarised, light settings): 3.9 min on 4 vCPUs (Intel Xeon).", "Our DFT code, r²SCAN+rVV10 single point with independent-particle optics, 2 runs (30 atoms, 64 k-points, spin-polarised): 2.7 min (1 k-point for the optics, 102 empty bands) and 70 min (213 empty bands, k·p interpolation between the k-points) on 16 vCPUs (Intel Xeon).", "Together these used 40 vCPU-hours."]}}